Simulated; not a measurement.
{"formula": "SrCa2MgF8", "space_group": "P2/m", "property": "relaxed structure and formation energy", "method": {"name": "r²SCAN", "program": "dft", "known_error": "On oxides and halides in our tests, it missed measured formation enthalpies by 0.07 eV per atom and volumes by 1% on average. Its competing phases and elements may have used any of our builds. Put on one zero, their energies agreed within 0.13 meV per atom in nine of ten, but about one magnetic run in fifty ended in another state."}, "notes": ["A learned potential took the relaxation's first steps, and DFT finished it. No distortion of lower symmetry was looked for, except any that an order of spins or orbitals brings, so the crystal may be unstable against one.", "The hull is built from a list of measured and predicted phases of these elements, in the same method. Most of those were relaxed by a learned potential and then loosely by DFT, which in a few left the potential's cell as it was.", "A label such as F1 counts that element's sites, in the structure's order.", "The formation energy is relative to fcc Sr (ferromagnetic in r²SCAN, unlike the real metal; the moments lower that metal by about 8 meV per Sr atom), fcc Ca, hcp Mg and F₂ molecules.", "Our list of phases has no other structure of this formula, so none was compared.", "The gap of a halide in r²SCAN is typically 25 to 35% too narrow, by our tests."], "structure": {"cell": {"a": 3.954, "b": 7.514, "c": 5.381, "beta": 94.02}, "sites": [["Sr", "1a", 0, 0, 0], ["Ca", "2l", 0.5, 0.2653, 0.5], ["Mg", "1b", 0, 0.5, 0], ["F", "2m", 0.4894, 0, 0.7348], ["F", "2n", 0.4453, 0.5, 0.2298], ["F", "4o", 0.0318, 0.2783, 0.7549]], "relaxed_in": "r²SCAN", "before_relaxation": {"source": "a calculated one from the Alexandria database", "space_group": "P2/m", "cell": {"a": 4.022, "b": 7.596, "c": 5.444, "beta": 94.03}, "sites": [["Sr", "1a", 0, 0, 0], ["Ca", "2l", 0.5, 0.2645, 0.5], ["Mg", "1b", 0, 0.5, 0], ["F", "2m", 0.4925, 0, 0.7358], ["F", "2n", 0.4399, 0.5, 0.2301], ["F", "4o", 0.0349, 0.2781, 0.755]]}}, "values": {"formation_energy_eV_per_atom": -4.06, "energy_above_hull_meV_per_atom": 81, "cohesive_energy_eV_per_atom": 5.29, "band_gap_eV": 7.46, "gap_is_direct": true, "least_direct_gap_eV": 7.46, "density_g_per_cm3": 3.58, "volume_Å3_per_atom": 13.29, "magnetic_order": "none", "dimensions_of_bonding": 3, "is_polar": false, "nearest_neighbours_Å": {"Mg–F": 2.08, "Ca–F": 2.29, "Sr–F": 2.39}, "neighbours": {"Sr": "8 F (2 at 2.39 and 6 at 2.48 Å) [SrF₈ cube]", "Ca": "8 F at 2.29 to 2.43 Å [CaF₈ cube]", "Mg": "8 F (2 at 2.08, 4 at 2.13 and 2 at 2.59 Å) [distorted MgF₈ cube]", "F1": "2 Ca at 2.36 Å and 2 Sr at 2.39 and 2.48 Å", "F2": "2 Mg at 2.08 and 2.59 Å and 2 Ca at 2.29 Å", "F3": "1 Mg at 2.13 Å, 2 Ca at 2.38 and 2.43 Å and 1 Sr at 2.48 Å"}, "shortest_distances_of_other_pairs_Å": {"Ca–Ca": 3.53, "Ca–Mg": 3.68, "Sr–Mg": 3.76, "Sr–Ca": 3.79, "Sr–Sr": 3.95, "Mg–Mg": 3.95}, "lowest_mixture_of_other_formulas": [{"formula": "CaF2", "space_group": "Fm-3m", "share_of_atoms": 0.5, "formation_energy_eV_per_atom": -4.245, "structure_is_from": "the Materials Project"}, {"formula": "MgF2", "space_group": "P4_2/mnm", "share_of_atoms": 0.25, "formation_energy_eV_per_atom": -3.835, "structure_is_from": "the Materials Project"}, {"formula": "SrF2", "space_group": "Fm-3m", "share_of_atoms": 0.25, "formation_energy_eV_per_atom": -4.24, "structure_is_from": "the Materials Project"}], "energy_above_that_mixture_meV_per_atom": 81}, "notes_on_the_results": {"notes": ["Through its 8 F, Sr shares edges with 2 Sr, 8 Ca and 2 Mg. Through its 8 F, Ca shares edges with 4 Sr, 4 Ca and 4 Mg. Through its 8 F, Mg shares edges with 2 Sr, 8 Ca and 2 Mg.", "No moments survive from a start with parallel spins.", "The band gap is direct, at Γ. The valence bands are as high at the zone-boundary point k = (0.5, 0.5, 0), to within 0.01 eV. Here k is in the reciprocal axes of the conventional cell."]}, "run_times": {"relaxation_and_ground_state": ["The learned potential PET-MAD, first guess at the structure, which DFT may not use (12 atoms): 15 s on 4 vCPUs (AMD EPYC).", "r²SCAN single point, 2 runs (12 atoms): 11 s (60 k-points, spin-polarised) and 15 s (240 k-points) on 4 vCPUs (AMD EPYC).", "r²SCAN relaxation (12 atoms, 60 k-points, 5 steps): 12 s on 4 vCPUs (AMD EPYC).", "r²SCAN single point with band energies (12 atoms, 60 k-points, bands at 125 k-points): 9 s on 16 vCPUs (AMD EPYC).", "r²SCAN single point with band energies (12 atoms, 60 k-points, bands at 10 k-points): 9 s on 4 vCPUs (AMD EPYC).", "Together these used 6.5 vCPU-minutes."]}}